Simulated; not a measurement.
{"formula": "CuScGeTe3", "space_group": "Cmcm", "property": "phonon spectrum", "method": {"name": "harmonic phonons by finite displacements in r²SCAN+rVV10", "program": "Our DFT code for the forces and phonopy 4.13 for the interpolation, with our own scripts for the force constants and sums", "known_error": "In our tests of r²SCAN, 11 of 136 crystals with a measured structure had an imaginary mode, and in 7 crystals whose lowest mode was at 20i to 73i cm⁻¹, VASP's lay within 9 cm⁻¹ of it."}, "notes": ["The force constants are from frozen waves at 6 distinct wavevectors, on a superlattice that is at least 8 Å across.", "The electrons are smeared by 0.15 eV, which weakens any anomaly that comes from the Fermi surface.", "The zone's boundary is listed only where a wave doubles the cell.", "In a metal an imaginary mode can depend on the functional: in our test on a compound without moments, one of about 70i cm⁻¹ in r²SCAN was a real 75 in PBEsol.", "The k-points can move a metal's low modes far: in our tests a denser mesh raised one by half in one metal, and made a large imaginary one real in another.", "The dispersion's lines are in the reciprocal axes of the conventional cell, and run from Γ up to the wave that doubles the primitive cell. A point with * is interpolated, which is least sure for the lowest branches, and can make a real mode imaginary. On a superlattice under 10 Å across, a low mode with * can be off by half or more, as one was in our test of HfVGe.", "A negative frequency is an imaginary one.", "Wavevectors q are in the reciprocal axes of the conventional cell. After ≡ comes the shortest equivalent one.", "The values leave out spin–orbit coupling.", "The remaining notes are on the crystal's structure and ground state.", "r²SCAN+rVV10 puts Cu's and Ag's filled d levels too high, so such a compound's gap is typically 0.6 to 1.1 eV too narrow, and can close."], "caution": "Some of these results are doubtful; see the notes after them.", "values": {"has_imaginary_modes": true, "most_imaginary_frequency_cm-1": -37, "most_imaginary_at": "Γ", "highest_frequency_cm-1": 245, "optical_frequencies_at_gamma_cm-1": [-37, -25, 14, 22, 41, 53, 56, 61, 68, 68, 68, 87, 90, 96, 97, 108, 112, 123, 123, 137, 138, 148, 149, 151, 165, 167, 169, 170, 172, 179, 192, 229, 242], "frequencies_at_zone_boundary_cm-1": {"q = (1, 0, 0) ≡ (0, 1, 0)": [-36, -22, 11, 14, 19, 38, 41, 50, 52, 52, 55, 74, 75, 79, 83, 90, 97, 97, 103, 110, 125, 127, 132, 133, 147, 148, 150, 166, 167, 168, 169, 173, 178, 192, 234, 245], "q = (0, 0, 1/2)": [-31, -31, 14, 14, 22, 22, 41, 41, 48, 48, 52, 52, 79, 79, 100, 100, 101, 101, 112, 112, 119, 119, 130, 130, 149, 149, 165, 165, 168, 168, 173, 173, 183, 183, 235, 235], "q = (1, 0, 1/2) ≡ (0, 1, 1/2)": [-28, -28, 14, 14, 28, 28, 46, 46, 58, 58, 60, 60, 76, 76, 96, 96, 102, 102, 113, 113, 116, 116, 130, 130, 148, 148, 163, 163, 168, 168, 172, 172, 181, 181, 239, 239], "q = (1/2, 1/2, 0)": [25, 46, 53, 61, 62, 62, 64, 67, 69, 70, 71, 72, 86, 89, 93, 96, 98, 100, 106, 108, 127, 128, 132, 139, 145, 145, 153, 159, 164, 177, 179, 182, 192, 202, 219, 225], "q = (1/2, 1/2, 1/2)": [37, 37, 58, 58, 61, 61, 67, 67, 69, 69, 79, 79, 88, 88, 95, 95, 97, 97, 108, 108, 123, 123, 132, 132, 149, 149, 162, 162, 170, 170, 178, 178, 197, 197, 222, 222]}, "dispersion_cm-1": {"(ζ, 0, 0)": {"ζ = 0": [-37, -25, 0, 0, 0, 14, 22, 41, 53, 56, 61, 68, 68, 68, 87, 90, 96, 97, 108, 112, 123, 123, 137, 138, 148, 149, 151, 165, 167, 169, 170, 172, 179, 192, 229, 242], "ζ = 1/2*": [26, 46, 52, 60, 63, 64, 66, 67, 67, 70, 71, 71, 87, 88, 95, 96, 96, 101, 106, 108, 126, 130, 132, 138, 145, 145, 153, 159, 164, 177, 179, 182, 192, 202, 219, 225], "ζ = 1": [-36, -22, 11, 14, 19, 38, 41, 50, 52, 52, 55, 74, 75, 79, 83, 90, 97, 97, 103, 110, 125, 127, 132, 133, 147, 148, 150, 166, 167, 168, 169, 173, 178, 192, 234, 245]}, "(0, ζ, 0)": {"ζ = 0": [-37, -25, 0, 0, 0, 14, 22, 41, 53, 56, 61, 68, 68, 68, 87, 90, 96, 97, 108, 112, 123, 123, 137, 138, 148, 149, 151, 165, 167, 169, 170, 172, 179, 192, 229, 242], "ζ = 1/2*": [-36, -23, 9, 12, 17, 25, 32, 44, 53, 56, 57, 71, 71, 74, 86, 91, 95, 97, 105, 111, 124, 126, 135, 135, 148, 149, 151, 165, 167, 169, 170, 172, 179, 192, 232, 243], "ζ = 1": [-36, -22, 11, 14, 19, 38, 41, 50, 52, 52, 55, 74, 75, 79, 83, 90, 97, 97, 103, 110, 125, 127, 132, 133, 147, 148, 150, 166, 167, 168, 169, 173, 178, 192, 234, 245]}, "(0, 0, ζ)": {"ζ = 0": [-37, -25, 0, 0, 0, 14, 22, 41, 53, 56, 61, 68, 68, 68, 87, 90, 96, 97, 108, 112, 123, 123, 137, 138, 148, 149, 151, 165, 167, 169, 170, 172, 179, 192, 229, 242], "ζ = 1/4*": [-35, -27, 9, 13, 14, 23, 30, 35, 50, 54, 55, 62, 70, 84, 88, 92, 99, 105, 106, 110, 121, 124, 133, 134, 148, 149, 158, 166, 167, 168, 169, 174, 180, 190, 231, 240], "ζ = 1/2": [-31, -31, 14, 14, 22, 22, 41, 41, 48, 48, 52, 52, 79, 79, 100, 100, 101, 101, 112, 112, 119, 119, 130, 130, 149, 149, 165, 165, 168, 168, 173, 173, 183, 183, 235, 235]}}, "density_of_states": {"bin_width_cm-1": 20, "percent_of_modes": [1, 7, 12, 14, 12, 11, 9, 8, 14, 5, 4, 3, 0], "percent_imaginary": 1.1}, "mean_frequency_cm-1": null, "zero_point_energy_meV_per_atom": null, "vibrational_entropy_J_per_K_mol_atoms": null, "isochoric_heat_capacity_J_per_K_mol_atoms": null}, "structure": {"cell": {"a": 4.006, "b": 14.348, "c": 10.88}, "sites": [["Cu", "4c", 0, 0.4614, 0.25], ["Sc", "4a", 0, 0, 0], ["Ge", "4c", 0, 0.8247, 0.25], ["Te", "4c", 0, 0.0786, 0.25], ["Te", "8f", 0, 0.357, 0.0524]], "relaxed_in": "r²SCAN+rVV10", "starting_structure": "a calculated one from the Open Quantum Materials Database"}, "ground_state": {"method": "r²SCAN+rVV10", "program": "our DFT code", "energy_above_hull_meV_per_atom": 118, "magnetic_order": "none"}, "notes_on_the_results": {"notes": ["The imaginary modes weren't calculated again with more k-points, although too few can make one where the bands are steep.", "There are imaginary modes at 4 of the 6 wavevectors that were calculated. The lowest calculated mode is 37i cm⁻¹ at Γ. It has 45% of its kinetic energy on Ge, 33% on Te and 22% on Cu, and moves the atoms mostly along a. Ge moves furthest. So the crystal, as calculated, would distort at 0 K, unless zero-point motion prevents it. Heat can make such a structure stable, which harmonic phonons can't show.", "The sums over the modes don't count as values, since they need every mode to be real. With every imaginary mode, which is 1.1% of all, taken as a real one of the same size, the sums over the zone give a mean frequency of 112 cm⁻¹, a zero-point energy of 20.8 meV per atom, and at 298 K an entropy of 44.5 and a heat capacity of 24.2 J/(K·mol of atoms).", "It's calculated as a metal, without LO–TO splitting, so if the real crystal has a gap, the top of each band of modes may be too low.", "The remaining notes are on the crystal's structure and ground state.", "The crystal's relaxation moved far from the starting structure."]}, "run_times": {"this_property": ["Our DFT code, r²SCAN+rVV10 single point, 55 runs: from 14 s (12 atoms, 192 k-points) to 2.3 min (24 atoms, 96 k-points) on 16 vCPUs, summing to 67 min.", "phonopy, phonon spectrum and thermal properties from given force constants (12 atoms): 2 s on 4 vCPUs (AMD EPYC).", "phonopy, phonon density of states from given force constants (12 atoms): 2 s on 4 vCPUs (AMD EPYC).", "phonopy, phonon dispersion from given force constants (12 atoms): 2 s on 4 vCPUs (AMD EPYC).", "Together these used 18 vCPU-hours."]}}